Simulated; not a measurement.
{"formula": "BiCoSe", "space_group": "Pmn2_1", "property": "relaxed structure and formation energy", "method": {"name": "r²SCAN", "program": "dft", "known_error": "On magnetic metals in our tests, it missed measured formation enthalpies by 0.08 eV per atom and volumes by 2% on average. Its competing phases and elements may have used any of our builds. Put on one zero, their energies agreed within 0.13 meV per atom in nine of ten, but about one magnetic run in fifty ended in another state."}, "notes": ["A learned potential took the relaxation's first steps, and DFT finished it. No distortion of lower symmetry was looked for, except any that an order of spins or orbitals brings, so the crystal may be unstable against one.", "The hull is built from a list of measured and predicted phases of these elements, in the same method. Most of those were relaxed by a learned potential and then loosely by DFT, which in a few left the potential's cell as it was.", "In our tests the cohesive energies of 22 transition metals missed by 0.4 eV per atom on average, and a compound carries its elements' errors in proportion.", "Without spin–orbit coupling, which lowers free atoms of Tl, Pb, Bi and Po, the cohesive energy is too high.", "The states at the Fermi level are averaged over about 0.1 eV.", "r²SCAN puts the magnetic metals Cr, Fe and Co too low in energy beside many of their compounds, so this crystal's energy above the hull may be too high."], "caution": "Some of these results are doubtful; see the notes after them.", "values": {"formation_energy_eV_per_atom": -0.142, "energy_above_hull_meV_per_atom": 98, "cohesive_energy_eV_per_atom": 3.32, "band_gap_eV": 0.0, "states_at_fermi_level_per_eV_per_atom": 0.18, "unenhanced_sommerfeld_coefficient_mJ_per_K2_per_mol_of_atoms": 0.42, "density_g_per_cm3": 9.61, "volume_Å3_per_atom": 19.98, "magnetic_order": "antiferromagnetic", "kind_of_order_is_decided_in_this_method": true, "net_moment_μB_per_formula_unit": 0.0, "formation_energy_with_spin_orbit_eV_per_atom": -0.113, "band_gap_with_spin_orbit_eV": 0.0, "states_at_fermi_level_with_spin_orbit_per_eV_per_atom": 0.18, "dimensions_of_bonding": 3, "is_polar": true, "nearest_neighbours_Å": {"Co–Se": 2.4, "Bi–Co": 2.58}, "neighbours": {"Bi": "3 Co (1 at 2.58 and 2 at 2.62 Å) and 6 Se (1 at 2.81 and 5 at 3.39 to 3.53 Å)", "Co": "3 Se (1 at 2.40 and 2 at 2.46 Å) and 3 Bi (1 at 2.58 and 2 at 2.62 Å)", "Se": "3 Co (1 at 2.40 and 2 at 2.46 Å) and 6 Bi (1 at 2.81 and 5 at 3.39 to 3.53 Å) [SeCo₃Bi tetrahedron, angles 100 to 122°]"}, "shortest_distances_of_other_pairs_Å": {"Bi–Bi": 3.61, "Co–Co": 3.77}, "lowest_mixture_of_other_formulas": [{"formula": "Bi2Se3", "space_group": "R-3m", "share_of_atoms": 0.556, "formation_energy_eV_per_atom": -0.431, "structure_is_from": "the Materials Project"}, {"formula": "Co", "share_of_atoms": 0.333}, {"formula": "Bi", "share_of_atoms": 0.111}], "energy_above_that_mixture_meV_per_atom": 98}, "structure": {"cell": {"a": 3.773, "b": 5.176, "c": 6.139}, "sites": [["Bi", "2a", 0, 0.0278, 0], ["Co", "2a", 0, 0.283, 0.3616], ["Se", "2a", 0, 0.4604, 0.7225]], "relaxed_in": "r²SCAN", "before_relaxation": {"source": "a calculated one from the Alexandria database", "space_group": "Pmn2_1", "cell": {"a": 3.775, "b": 5.203, "c": 6.157}, "sites": [["Bi", "2a", 0, 0.0255, 0], ["Co", "2a", 0, 0.2876, 0.362], ["Se", "2a", 0, 0.4648, 0.7191]]}}, "notes_on_the_results": {"notes": ["The values with spin–orbit coupling rest on a further run, with no atom moved and the spins started along c. All the others leave it out. In our tests on four compounds of Pb, formation energies lay 0.12 eV per atom below measured enthalpies on average without the coupling, and 0.03 below with it. The coupling's change in the states at the Fermi level is only rough, above all near a band's edge, since its tetrahedra aren't corrected for the bands' curvature. The states vary steeply with energy near the Fermi level, so their average can be far from the density at that level itself.", "Through its 6 Se, Bi shares faces with 2 Bi, edges with 6 Bi and 6 Co, and corners with 12 Bi (Bi–Se–Bi 134 to 147°) and 6 Co. Through its 3 Se, Co shares edges with 6 Bi, and corners with 6 Bi and 6 Co (Co–Se–Co 100 to 122°).", "The formation energy is relative to rhombohedral Bi, ferromagnetic fcc Co (lower in r²SCAN than its usual form) and trigonal Se.", "Another structure of this formula, one built by analogy with a form of BiRhSe, in space group P2_13, lies 17 meV per atom above the crystal.", "DFT often gives a metal weak moments that the real one lacks, so this one's may not be real.", "It has no gap, as the valence and conduction bands overlap, by at least 0.31 eV.", "With spin–orbit coupling it has no gap, as the valence and conduction bands overlap by at least 0.33 eV. Without it there is none, as they overlap by at least 0.31 eV. The two overlaps come from different k-points, so a change in them needn't all be the coupling's."]}, "run_times": {"relaxation_and_ground_state": ["The learned potential PET-OMat, first guess at the structure, which DFT may not use (6 atoms): 13 s on 4 vCPUs (AMD EPYC).", "r²SCAN single point, 19 runs: from 14 s (6 atoms, 72 k-points, spin-polarised) to 64 s (6 atoms, 756 k-points, spin-polarised) on 4 vCPUs (AMD EPYC), summing to 9.9 min.", "r²SCAN single point, 14 runs (spin-polarised): from 11 s (12 atoms, 189 k-points, light settings) to 2.2 min (24 atoms, 256 k-points) on 16 vCPUs, summing to 7.5 min.", "r²SCAN relaxation, 8 runs (spin-polarised): from 16 s (6 atoms, 320 k-points, 6 steps) to 88 s (24 atoms, 84 k-points, 5 steps) on 16 vCPUs (AMD EPYC), summing to 5.2 min.", "r²SCAN single point with band energies, 3 runs (12 atoms, 8×8×8 k-mesh, spin-polarised): from 48 s (bands at 34 k-points) to 69 s (bands at 272 k-points) on 16 vCPUs (AMD EPYC), summing to 2.8 min.", "r²SCAN single point with density of states (12 atoms, 84 k-points, 672-point k-mesh for the density of states, spin-polarised): 38 s on 16 vCPUs (AMD EPYC).", "r²SCAN+SOC single point with density of states (12 atoms, 84 k-points, 672-point k-mesh for the density of states): 1.7 min on 16 vCPUs (AMD EPYC).", "r²SCAN+SOC single point with band energies (12 atoms, 84 k-points, bands at 14 k-points): 41 s on 16 vCPUs (AMD EPYC).", "Together these used 5.6 vCPU-hours."]}}